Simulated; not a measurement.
{"formula": "Y12Ni6Si", "space_group": "Im-3", "property": "electric field gradients and quadrupole couplings", "method": {"name": "r²SCAN", "program": "our DFT code", "known_error": "In our tests on 74 crystals, none a known magnet or with a U, 83 quadrupole couplings lay typically 10% from the measured ones, but small ones can be far off, and in four salts with nearly degenerate d orbitals Fe's Mössbauer splittings were mostly 1.6 to 3 times too large."}, "notes": ["The gradients are for atoms at rest. Vzz is the tensor's principal value of largest size. A coupling is the size of eQVzz/h, for the isotope's tabulated quadrupole moment Q (Stone, IAEA, INDC(NDS)-0833, 2021).", "The gradient at Ni is less sure than the known error says. In our repeats of gradients over 0.3 × 10²¹ V/m² that passed our other checks, our DFT code's and VASP's sizes differed by over a quarter at 17 of 48 sites of Ni and 12 of 44 of Ir, against 4% of all others.", "The gradients are those of the magnetic state, whose order, uneven filling of the orbitals or slight distortion can give a site a gradient or an asymmetry that the structure's symmetry forbids. Where it makes a site's atoms differ, the largest is given. An NQR line leaves out the hyperfine field of that order, which would split it."], "caution": "Some of these results are doubtful; see the notes after them.", "values": {"sites": {"Y": {"Vzz_1e21_V_per_m2": -4.33, "asymmetry": 0.02}, "Ni": {"Vzz_1e21_V_per_m2": -6.24, "asymmetry": 0.94, "Vzz_axis": "along ⟨100⟩", "isotope": "61Ni", "quadrupole_coupling_size_MHz": 24.4, "highest_NQR_line_MHz": 13.9}, "Si": {"Vzz_1e21_V_per_m2": 0.0}}}, "structure": {"cell": {"a": 9.655}, "sites": [["Y", "24g", 0, 0.1879, 0.3017], ["Ni", "12e", 0.122, 0, 0.5], ["Si", "2a", 0, 0, 0]], "relaxed_in": "r²SCAN", "starting_structure": "a guess, made by putting other elements into another crystal's structure, and relaxing or resizing it with learned potentials"}, "ground_state": {"method": "r²SCAN", "program": "our DFT code", "energy_above_hull_meV_per_atom": 29, "magnetic_order": "ferromagnetic", "kind_of_order_is_decided_in_this_method": false}, "notes_on_the_results": {"notes": ["By Löwdin's projections, Ni's d orbitals hold 8.89 electrons, and dxy + dx²−y² − (dxz + dyz)/2 − dz² is −0.02, with z along the axis of Vzz. These counts move charge from anions to cations, so they compare only between sites with like neighbours, and to about 0.03 electron. A positive imbalance makes Vzz more positive, but uneven p orbitals, which aren't counted, often outweigh it.", "At Y, a coarser mesh of k-points may change the gradient by up to a quarter, or by 0.04 × 10²¹ V/m² where it is small.", "Where the asymmetry is near 1, Vzz's sign and axis say little.", "The remaining notes are on the crystal's structure and ground state.", "The magnetic order is undecided, since the lowest states are too close to rank with confidence. DFT often gives a metal weak moments that the real one lacks, so this one's may not be real."]}, "run_times": {"this_property": ["Our DFT code, r²SCAN single point with electric field gradients, 2 runs (19 atoms, spin-polarised): 55 s (8×8×8 k-mesh) and 70 s (6×6×6 k-mesh) on 16 vCPUs.", "Our DFT code, r²SCAN single point (19 atoms, 6×6×6 k-mesh, spin-polarised): 51 s on 16 vCPUs (Intel Xeon).", "Together these used 47 vCPU-minutes."]}}